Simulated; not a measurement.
{"formula": "LaCuTe2", "space_group": "P2/m", "property": "lattice thermal conductivity", "of": {"temperature_K": 600}, "method": {"name": "the phonons' Boltzmann equation with three-phonon, four-phonon and isotope scattering, and wave-like tunnelling between branches, on forces from r²SCAN+rVV10", "program": "The DFT code, phono3py 4.13 and FourPhonon 1.3, with our own scripts for the force constants", "known_error": "In our tests near 300 K, some in PBEsol, crystals that were too anharmonic for this method or had imaginary modes came out at 0.3 to 4 times the measured value."}, "notes": ["The crystal is taken as perfectly ordered, and any mixing of its elements on one kind of site, as in a solid solution, would usually lower the conductivity, and greatly if their masses differ widely.", "An element's sites are numbered in the order in which the structure lists them.", "Wavevectors q are in the reciprocal axes of the conventional cell.", "The values leave out spin–orbit coupling.", "The remaining notes are on the crystal's structure and ground state.", "r²SCAN+rVV10 puts Cu's and Ag's filled d levels too high, so such a compound's gap is typically 0.6 to 1.1 eV too narrow, and can close.", "With spin–orbit coupling a gap in r²SCAN+rVV10 is usually too narrow, so it needn't be nearer the real one than the gap without."], "caution": "Some of these results are doubtful; see the notes after them.", "structure": {"cell": {"a": 7.013, "b": 4.446, "c": 7.75, "beta": 90.03}, "sites": [["La", "1a", 0, 0, 0], ["La", "1f", 0, 0.5, 0.5], ["Cu", "2m", 0.346, 0, 0.666], ["Te", "2m", 0.2736, 0, 0.3337], ["Te", "2n", 0.2735, 0.5, 0.8329]], "relaxed_in": "r²SCAN+rVV10", "starting_structure": "a calculated one from the Alexandria database"}, "values": {"conductivity_W_per_m_K": null}, "ground_state": {"method": "r²SCAN+rVV10", "program": "dft", "energy_above_hull_meV_per_atom": 102, "magnetic_order": "none"}, "notes_on_the_results": {"notes": ["The conductivity isn't settled, since in displacements as large as thermal motion's at 600 K the cubic forces are 31.4% of the harmonic ones, and we trust force constants of the lattice at rest only up to 30%. Its phonons' widths are on average 4.8% of their frequencies. The fitted force constants give no imaginary phonon.", "The solution itself came to 1.23 W/(m K), as a mean over directions. That and the figures below may be far off, and count as no values. In our tests, crystals that were too anharmonic mostly came out at 0.4 to 0.9 times their measured conductivities, but CuI at 4 times. The force constants were fitted to the forces in 178 randomly displaced supercells, with Born charges found by perturbation theory with r²SCAN.", "By direction, the solution came to 0.90 W/(m K) along a, 1.68 along b and 1.12 along c, and its principal values are 0.88, 1.15 and 1.68. The lowest lies 18° from a.", "The heat capacity is 1.36 MJ/(m³ K). In displacements as large as classical thermal motion's, the cubic forces are 31% of the harmonic ones. The strongest bonds set that figure, which says little of a loosely held atom. Over all the modes, most of which carry little heat, the phonons' widths are on average 4.8% of their frequencies, and would be 2.5% without four-phonon scattering. Four-phonon collisions make 16% of the scattering of those that carry the heat.", "Half of the heat is carried by phonons below 31 cm⁻¹, and nine tenths below 74, in a spectrum that reaches 174. Half is carried by free paths of over 18 nm, in modes that hold 1.0% of the heat capacity. Half is carried by phonons that are faster than 1.7 km/s, and half by those that live longer than 9.9 ps. These medians follow whichever modes still carry the heat, so more scattering can raise them.", "By frequency, in steps of 10 cm⁻¹ from zero, the shares of the heat are 7, 22, 20, 18, 11, 7, 4, 3, 2 and 1%, with 5% above 100. By branch, counted from the lowest at each wavevector, the first 6 carry 25, 29, 26, 5, 4 and 1%, and the other 18 together 10%.", "These are the 8 modes with the largest shares of the heat on this mesh of 1,215 wavevectors, each with its number of equivalent wavevectors, its frequency, speed and lifetime, and their joint share: branch 3 at q = (0, 1/15, 0), ×2, 19 cm⁻¹, 3.7 km/s, 40 ps, 2.6%; branch 1 at q = (0, 1/15, 0), ×2, 7 cm⁻¹, 1.5 km/s, 220 ps, 2.4%; branch 3 at q = (1/9, 0, 0), ×2, 20 cm⁻¹, 3.7 km/s, 33 ps, 2.3%; branch 3 at q = (1/9, 1/15, 0), ×4, 26 cm⁻¹, 3.4 km/s, 21 ps, 2.0%; branch 3 at q = (0, 0, 1/9), ×2, 16 cm⁻¹, 3.3 km/s, 36 ps, 1.8%; branch 3 at q = (0, 1/15, 1/9), ×4, 24 cm⁻¹, 3.5 km/s, 18 ps, 1.8%; branch 2 at q = (1/9, 0, 0), ×2, 9 cm⁻¹, 1.8 km/s, 100 ps, 1.7%; branch 2 at q = (0, 0, 1/9), ×2, 10 cm⁻¹, 2.1 km/s, 75 ps, 1.5%. The modes nearest Γ also stand for the longer waves that the mesh misses, so their shares, and those of the lowest frequencies, depend on the mesh. The four-phonon rates are sampled at random, so the lifetime and share of a mode that is scattered mostly that way can be far off.", "It would be 20% higher without four-phonon scattering, the same with one isotope of each element, and 1% lower by relaxation times, which treat every collision as resisting the flow. Tunnelling between modes gives 12% of it, or 0.15 W/(m K), which is left out of the shares of the heat above. Our own correction for the longest sound waves, which phono3py's mesh samples poorly, gives 11% of the conductivity. In grains of 100 nm, whose walls scatter every phonon, it is 0.96 W/(m K), or 78% as much. That includes 0.15 W/(m K) of tunnelling, which was calculated again with the walls' scattering added to the modes' widths. Of the heat in those grains, tunnelling aside, half is carried below 37 cm⁻¹ and nine tenths below 83, and the lowest three branches carry 74%. With tunnelling, the conductivity within such a grain is 0.67 W/(m K) along a, 1.32 along b and 0.89 along c. Tunnelling isn't calculated again for the mean values without four-phonon scattering and with one isotope of each element, but is held at 0.15 W/(m K).", "By the fitted force constants, the lowest optical mode at Γ is 58 cm⁻¹, moving the atoms mostly along b, with 61% of its kinetic energy on Te (43% on Te1 and 18% on Te2), 26% on La (14% on La2 and 12% on La1) and 13% on Cu; and the lowest mode of the waves that double the cell, at q = (1/2, 0, 0), is 19 cm⁻¹, moving the atoms mostly along c, with 55% of its kinetic energy on Te (31% on Te2 and 24% on Te1), 28% on La (15% on La1 and 13% on La2) and 17% on Cu. Under 40 cm⁻¹ the fit can be off by tens of cm⁻¹, and can hide a weak instability. A mode can be low because its atoms are heavy, so these shares needn't show which atom is held most loosely.", "At 600 K its phonons are strongly damped. Heat then also shifts their frequencies, which is left out, and can change the value by a third or more.", "A separate calculation of its harmonic spectrum, by frozen waves, found no imaginary mode at its own wavevectors.", "The remaining notes are on the crystal's structure and ground state.", "Another structure of this formula, one built by analogy with a form of LaCuSe₂, in space group P2_1/c, lies 57 meV per atom below the crystal."]}, "run_times": {"this_property": ["Drawing of randomly displaced supercells: 2 s on 4 vCPUs (AMD EPYC).", "r²SCAN+rVV10 single point, 162 runs: from 5 s (24 atoms, 12 k-points) to 59 s (40 atoms, 2×2×2 k-mesh) on 16 vCPUs, summing to 50 min.", "r²SCAN+rVV10 single point, 20 runs (24 atoms): from 30 s to 38 s (both of those: 2×2×2 k-mesh) on 4 vCPUs (Intel Xeon), summing to 11 min.", "r²SCAN DFPT permittivity and Born charges with their ground state (8 atoms, 90 k-points, 420-point k-mesh for the density and further k-points of its own for the field's response): 1.9 min on 16 vCPUs (Intel Xeon).", "phono3py and FourPhonon, phonon Boltzmann transport with three-phonon scattering and randomly sampled four-phonon processes, after a fit of force constants to given forces (8 atoms, 1,215 three-phonon q-points): 6.3 min on 16 vCPUs (AMD EPYC).", "Together these used 16 vCPU-hours."]}}